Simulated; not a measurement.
{"formula": "Ta6CoAs2", "space_group": "P-62m", "property": "optical response and colour of a metal", "method": {"name": "r²SCAN", "program": "dft", "known_error": "In our tests on 21 metals, its reflectance near 633 nm missed the measured one by 4 percentage points in the median, but by 19 to 28 in copper, TiN and AuAl₂, and in an earlier test by 38 in VN."}, "notes": ["The spectrum is that of independent particles, without local fields or spin–orbit coupling. The free electrons' damping isn't calculated, but taken as 0.1 eV. The transitions between bands are smeared by 0.1 eV, and their lifetimes, which would smooth peaks and dips, are left out.", "A reflectance is a flat surface's at normal incidence, and the colour is that of its mirror reflection in daylight. They and ε are means over polarisations. The film is free-standing and has that mean ε, and the sunlight is AM1.5G. The sphere is far smaller than the wavelength, and a value for a range is a mean over photon energy.", "The lowest plasmon is taken as the first energy at which ε₁ rises through zero with an ε₂ under 2, or under 5 if that zero is sharp. The strongest peak of energy loss can lie far higher. Over 8 eV ε₁ often grazes zero, so the plasmon can be many eV wide, and another zero could have counted. Its energy hasn't been tested against measurement.", "The remaining notes are on the crystal's structure and ground state.", "r²SCAN puts the magnetic metals Cr, Fe and Co too low in energy beside many of their compounds, so one that has been made can seem unstable, most of all where that element is among its competing phases."], "structure": {"cell": {"a": 7.01, "c": 3.454}, "sites": [["Ta", "3f", 0.4081, 0, 0], ["Ta", "3g", 0.753, 0, 0.5], ["Co", "1a", 0, 0, 0], ["As", "2d", "1/3", "2/3", 0.5]], "relaxed_in": "r²SCAN", "starting_structure": "a calculated one from the Alexandria database"}, "values": {"unscreened_plasma_energy_of_free_electrons_eV": 3.34, "least_unscreened_plasma_energy_over_polarisations_eV": 3.1, "polarisation_of_plasmon_and_onset": "along c", "lowest_plasmon_eV": 21.51, "interband_onset_eV": null, "reflectance_percent": {"450 nm": 50, "550 nm": 54, "633 nm": 54, "650 nm": 55}, "permittivity_at_633_nm": {"ε1": 2.5, "ε2": 23}, "interband_ε2": {"0.5 eV": 91, "0.75 eV": 59, "1 eV": 51, "1.25 eV": 29, "1.5 eV": 28, "2 eV": 23, "3 eV": 17, "5 eV": 13}, "colour_CIELAB": {"L*": 78, "a*": -1, "b*": 3, "C*": 3}, "sunlight_absorbed_by_an_opaque_piece_percent": 41, "daylight_through_a_10_nm_film_percent": 20, "width_of_hyperbolic_range_eV": 0.0, "absorption_of_a_small_sphere_in_water_um2_per_um3": {"400 to 700 nm": 12, "700 to 1350 nm": 4.4}, "mean_interband_ε2_from_800_to_2500_nm": 48}, "ground_state": {"method": "r²SCAN", "program": "dft", "energy_above_hull_meV_per_atom": 98, "magnetic_order": "none"}, "notes_on_the_results": {"notes": ["The free electrons' plasma energy is 3.34 eV (3.1 across c and 3.8 along c). The plasmon is given for light polarised along c, where the crystal conducts best. That polarisation's ε₁ first rises through zero at 1.40 eV, but with an ε₂ of 31 that is too damped to count as a plasmon. The lowest zero that is sharp, or has little loss, is the plasmon at 21.51 eV.", "For light polarised along c, the ε₂ of the transitions between bands is already over 1 at 0.3 eV, the lowest energy that is looked at, so no onset is given. A clear window, in which it stays under 1 just above the plasmon, is looked for only where the plasmon lies under 5 eV.", "The absorption of a small sphere of it in water has no strong, clear peak between 0.5 and 5 eV, but rises to 39 μm² per μm³ by 5 eV. The sphere's plasmon needs ε₁ near −3.5 and a small ε₂.", "From 4.71 eV to 5.22 eV, ε₁ is negative for one polarisation and positive for another, and that is the widest of several such stretches. But to count as hyperbolic it has to be larger in size than ε₂ in both, and no such range is 0.05 eV wide. Within that stretch it comes nearest at 4.88 eV, where ε is 0.59 + 13i across c and −2.8 + 13i along c."]}, "run_times": {"this_property": ["r²SCAN single point with independent-particle optics (9 atoms, 468 k-points, 146 bands, k·p interpolation between the k-points): 92 s on 4 vCPUs (AMD EPYC)."]}}